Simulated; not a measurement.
{"formula": "Na6CoSe4", "space_group": "P6_3mc", "property": "electronic permittivity and Born charges", "method": {"name": "HSE06 perturbation theory, with the ions held, on the structure from r²SCAN, in its magnetic order", "program": "dft", "known_error": "In our tests of HSE06 on 15 magnetic insulators, beside four in which it gave no value or didn't finish, the electronic permittivity was typically 6% from the measured one, and no crystal's mean error was much over 10%, except in two compounds of Eu, whose values were 20 and 51% too high."}, "notes": ["The indices and the reflectance, at normal incidence, hold well below the gap and above the vibrations, and the polarisability is by Clausius and Mossotti's relation. A single permittivity is a mean over directions, and the single index and the reflectance follow from the mean electronic permittivity. The principal indices are listed lowest first, and the birefringence is their spread.", "Tensors have x along a and y in the plane of a and b, and a Born tensor is that of the atom at its site's listed position, with a row for each direction of the field. An element's sites are numbered in the structure's order.", "The structure's stability wasn't tested in HSE06.", "The remaining notes are on the crystal's structure and ground state.", "r²SCAN can choose the wrong magnetic order, or give one to a crystal that really has none."], "caution": "The crystal's structure or ground state is in some doubt; see the notes after the results.", "values": {"electronic_permittivity": 4.07, "refractive_index": 2.02, "principal_refractive_indices": [2.005, 2.005, 2.039], "birefringence": 0.034, "reflectance_below_the_gap": 0.114, "electronic_polarisability_Å3_per_formula_unit": 31.9, "electronic_permittivity_tensor": [[4.02, 0, 0], [0, 4.02, 0], [0, 0, 4.16]], "born_charges_e": [{"site": "Na1", "mean": 1.07, "tensor": [[1.01, 0.17, -0.08], [0.17, 1.21, 0.05], [-0.17, 0.1, 0.98]]}, {"site": "Na2", "mean": 1.09, "tensor": [[1.19, -0.26, -0.2], [-0.26, 0.89, 0.11], [-0.04, 0.02, 1.19]]}, {"site": "Co", "mean": 1.36, "tensor": [[1.3, 0, 0], [0, 1.3, 0], [0, 0, 1.48]]}, {"site": "Se1", "mean": -1.96, "tensor": [[-1.67, 0, 0], [0, -1.67, 0], [0, 0, -2.53]]}, {"site": "Se2", "mean": -1.96, "tensor": [[-2.08, 0.1, -0.24], [0.1, -1.97, 0.14], [-0.2, 0.11, -1.82]]}]}, "structure": {"cell": {"a": 9.256, "c": 7.134}, "sites": [["Na", "6c", 0.1482, 0.8518, 0], ["Na", "6c", 0.471, 0.529, 0.3265], ["Co", "2b", "1/3", "2/3", 0.71], ["Se", "2b", "1/3", "2/3", 0.0527], ["Se", "6c", 0.1884, 0.8116, 0.6021]], "relaxed_in": "r²SCAN", "starting_structure": "a calculated one from the Materials Project"}, "ground_state": {"method": "r²SCAN", "program": "dft", "energy_above_hull_meV_per_atom": 0, "magnetic_order": "antiferromagnetic"}, "notes_on_the_results": {"notes": ["The remaining notes are on the crystal's structure and ground state.", "Without a U, the gap in r²SCAN of a compound with moments on an open d shell can be several times too narrow."]}, "run_times": {"this_property": ["HSE06 single point (22 atoms, 12 k-points, spin-polarised): 60 s on 16 vCPUs (Intel Xeon).", "HSE06 DFPT permittivity and Born charges with their ground state (22 atoms, 12 k-points, further k-points of its own for the field's response, spin-polarised): 16 min on 32 vCPUs (Intel Xeon).", "Together these used 8.9 vCPU-hours."]}}